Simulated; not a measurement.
{"formula": "Ba2LaAlTe5", "space_group": "Cmc2_1", "property": "band gap", "method": {"name": "HSE06, without phonons or spin–orbit coupling, but for the values that name the coupling", "program": "dft", "known_error": "In our tests on 150 semiconductors to which it gave 1 to 4 eV, HSE06 missed the measured gap by 0.3 eV on average, and was up to about 1 eV too narrow in ionic ones."}, "notes": ["The change that spin–orbit coupling makes to the gap is from HSE06 made self-consistent with it.", "In our tests on 16 gaps under 4 eV, HSE06 with the coupling was 0.2 eV narrower than measured on average, and it can be 1 eV narrower in an ionic crystal."], "structure": {"cell": {"a": 4.556, "b": 20.293, "c": 14.33}, "sites": [["Ba", "4a", 0, 0.1202, 0], ["Ba", "4a", 0, 0.1218, 0.3522], ["La", "4a", 0, 0.2001, 0.6579], ["Al", "4a", 0, 0.442, 0.268], ["Te", "4a", 0, 0.0348, 0.6665], ["Te", "4a", 0, 0.299, 0.0056], ["Te", "4a", 0, 0.3159, 0.3202], ["Te", "4a", 0, 0.3533, 0.6757], ["Te", "4a", 0, 0.4977, 0.9256]], "relaxed_in": "r²SCAN+rVV10", "starting_structure": "a calculated one from the Alexandria database"}, "values": {"band_gap_eV": 1.65, "gap_type": "direct", "valence_top_at": "Γ", "conduction_bottom_at": "Γ", "least_direct_gap_eV": 1.65, "band_gap_with_spin_orbit_eV": 1.41, "least_direct_gap_with_spin_orbit_eV": 1.41}, "ground_state": {"method": "r²SCAN+rVV10", "program": "dft", "energy_above_hull_meV_per_atom": 14, "band_gap_eV": 1.33, "band_gap_with_spin_orbit_eV": 1.13, "magnetic_order": "none"}, "run_times": {"this_property": ["HSE06 single point with band energies (18 atoms, 24 k-points, bands at 2 k-points): 45 s on 32 vCPUs (AMD EPYC).", "HSE06 single point (18 atoms, 10 k-points): 20 s on 32 vCPUs (AMD EPYC).", "HSE06+SOC single point (18 atoms, 10 k-points): 1.8 min on 32 vCPUs (AMD EPYC).", "Together these used 92 vCPU-minutes."]}}